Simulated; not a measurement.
{"formula": "K6NbAs3O", "space_group": "P2_13", "property": "pair of antisites", "of": {"defect": "two of As, K and Nb on each other's sites", "charge": 0}, "method": {"name": "r²SCAN+rVV10 supercell, relaxed in a fixed cell", "program": "dft", "known_error": "It wasn't checked against measurement; in our tests larger cells changed it by up to 0.52 eV, and may change it by more where the two atoms aren't neighbours or leave their sites."}, "notes": ["Only the neutral defect was calculated, though in a crystal with a gap a charged one may cost less.", "An element's sites are numbered in the order in which the structure lists them.", "The remaining notes are on the crystal's structure and ground state.", "The gap in r²SCAN+rVV10 is typically 20 to 30% too narrow, by our tests."], "structure": {"cell": {"a": 10.971}, "sites": [["K", "4a", 0.0646, 0.0646, 0.0646], ["K", "4a", 0.3867, 0.3867, 0.3867], ["K", "4a", 0.5977, 0.5977, 0.5977], ["K", "12b", 0.0332, 0.2859, 0.3817], ["Nb", "4a", 0.8221, 0.8221, 0.8221], ["As", "12b", 0.053, 0.2708, 0.8622], ["O", "4a", 0.9182, 0.9182, 0.9182]], "relaxed_in": "r²SCAN+rVV10", "starting_structure": "a measured one from the Crystallography Open Database"}, "values": {"energy_to_exchange_two_nearby_atoms_eV": null}, "ground_state": {"method": "r²SCAN+rVV10", "program": "dft", "energy_above_hull_meV_per_atom": 0, "magnetic_order": "none"}, "notes_on_the_results": {"notes": ["Its energy isn't settled. Of the 64 atoms over 5.2 Å away, it moves 4 by more than the 0.5 Å that is allowed. The largest such move is K's 1.18 Å, so the supercell may be too small for it, or the crystal unstable. In a supercell of 88 atoms that repeats every 15.5 Å, the calculation gave 3.67 eV for the exchange of As–K4 (3.51 Å). A lone swap's energy in this crystal may be very different, so nothing here counts as a value. A learned potential (PET-OMat) gave DFT its first guess. As–K2 (3.82 Å) and As–K4 (3.29 Å) don't count, since on relaxing one of the two atoms goes back to its own site."]}, "run_times": {"this_property": ["The learned potential PET-OMat, relaxations of a supercell with an antisite pair (88 atoms, 15 defect positions): 2.6 min on 16 vCPUs (AMD EPYC).", "r²SCAN+rVV10 relaxation in a fixed cell, 14 runs (88 atoms, 4 k-points): from 1.8 min (11 steps) to 17 min (37 steps) on 16 vCPUs, summing to 60 min.", "r²SCAN+rVV10 single point, 26 runs: from 27 s (44 atoms, 16 k-points) to 7.4 min (88 atoms, 4 k-points, spin-polarised) on 16 vCPUs, summing to 77 min.", "r²SCAN+rVV10 single point (44 atoms, 2×2×2 k-mesh): 58 s on 4 vCPUs (Intel Xeon).", "Together these used 37 vCPU-hours.", "Its runs, timed or not, include those on the perfect crystal."]}}